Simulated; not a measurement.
{"formula": "Mg3IrO6", "space_group": "R-3", "property": "electronic permittivity and Born charges", "method": {"name": "HSE06 perturbation theory, with the ions held, on the structure from r²SCAN, in its magnetic order", "program": "dft", "known_error": "In our tests of HSE06 on 15 magnetic insulators, beside four in which it gave no value or didn't finish, the electronic permittivity was typically 6% from the measured one, and no crystal's mean error was much over 10%, except in two compounds of Eu, whose values were 20 and 51% too high, but no tested crystal had a moment on a 4d or 5d metal."}, "notes": ["The indices and the reflectance, at normal incidence, hold well below the gap and above the vibrations, and the polarisability is by Clausius and Mossotti's relation. A single permittivity is a mean over directions, and the single index and the reflectance follow from the mean electronic permittivity. The principal indices are listed lowest first, and the birefringence is their spread.", "Tensors have x along a and y in the plane of a and b, and a Born tensor is that of the atom at its site's listed position, with a row for each direction of the field. An element's sites are numbered in the structure's order.", "The structure's stability wasn't tested in HSE06.", "The values leave out spin–orbit coupling.", "The remaining notes are on the crystal's structure and ground state.", "With spin–orbit coupling a gap in r²SCAN is usually too narrow, so it needn't be nearer the real one than the gap without.", "The magnetic orders were compared without spin–orbit coupling, which is strong on Ir, and can change which is lowest.", "r²SCAN can choose the wrong magnetic order, or give one to a crystal that really has none."], "caution": "Some of these results are doubtful; see the notes after them.", "structure": {"cell": {"a": 8.581, "c": 10.18}, "sites": [["Mg", "18f", 0.0423, 0.2676, 0.2072], ["Ir", "3a", 0, 0, 0], ["Ir", "3b", 0, 0, 0.5], ["O", "18f", 0.0239, 0.1867, 0.8837], ["O", "18f", 0.024, 0.2005, 0.3991]], "relaxed_in": "r²SCAN", "starting_structure": "a calculated one from the Alexandria database"}, "values": {"electronic_permittivity": 5.08, "refractive_index": 2.25, "principal_refractive_indices": [2.205, 2.279, 2.279], "birefringence": 0.074, "reflectance_below_the_gap": 0.149, "electronic_polarisability_Å3_per_formula_unit": 14.9, "electronic_permittivity_tensor": [[5.19, 0, 0], [0, 5.19, 0], [0, 0, 4.86]], "born_charges_e": [{"site": "Mg", "mean": 2.35, "tensor": [[1.96, -0.22, -0.13], [-0.08, 2.83, -0.31], [-0.67, 0.32, 2.25]]}, {"site": "Ir1", "mean": 6.8, "tensor": [[6.66, -0.19, 0], [0.19, 6.66, 0], [0, 0, 7.07]]}, {"site": "Ir2", "mean": 6.75, "tensor": [[7.25, 0.13, 0], [-0.13, 7.25, 0], [0, 0, 5.75]]}, {"site": "O1", "mean": -2.29, "tensor": [[-1.83, 0.69, -0.75], [0.6, -2.85, 1.24], [-0.29, 0.9, -2.19]]}, {"site": "O2", "mean": -2.31, "tensor": [[-1.62, 0.62, -0.44], [0.55, -3.12, 0.83], [-0.27, 1.0, -2.19]]}]}, "ground_state": {"method": "r²SCAN", "program": "dft", "energy_above_hull_meV_per_atom": 27, "magnetic_order": "ferrimagnetic"}, "notes_on_the_results": {"notes": ["Where the gap without exact exchange is narrow or closed, as it is here, HSE06's electronic permittivity can be far off.", "The remaining notes are on the crystal's structure and ground state.", "Its opposed Ir moments are equal, as in an antiferromagnet, and it counts as ferrimagnetic only because no symmetry relates their sites.", "Without a U, the gap in r²SCAN of a compound with moments on an open d shell can be several times too narrow."]}, "run_times": {"this_property": ["HSE06 single point (20 atoms, 54 k-points, spin-polarised): 36 s on 16 vCPUs (AMD EPYC).", "HSE06 DFPT permittivity and Born charges with their ground state (20 atoms, 54 k-points, spin-polarised): 33 min on 32 vCPUs (AMD EPYC).", "Together these used 18 vCPU-hours."]}}